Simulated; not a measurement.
{"formula": "Ti3Co2Pd2As4", "space_group": "Pm", "property": "plasma frequency and Fermi velocity", "method": {"name": "r²SCAN", "program": "The DFT code and BoltzTraP2 26.3.1", "known_error": "In our tests on 28 metals, its plasma frequencies missed the measured ones by 13% in the median and were mostly too high, most of all in the magnets Fe and FeSn, at 1.7 and 2.6 times the measured."}, "notes": ["BoltzTraP2 interpolated the bands from 342 irreducible k-points. The sums over the Fermi surface are at 300 K, without spin–orbit coupling. The plasma frequency is Drude's, unscreened. All electrons are taken to have one mean free path λ, which isn't calculated. Correlations that make electrons heavier are left out.", "These are the figures of the magnetic order that is given, and can change much with that order.", "The remaining notes are on the crystal's structure and ground state.", "r²SCAN puts the magnetic metals Cr, Fe and Co too low in energy beside many of their compounds, so one that has been made can seem unstable, most of all where that element is among its competing phases.", "r²SCAN can give a metal moments that are too large, or that the real one lacks, and can choose the wrong order."], "caution": "The crystal's structure or ground state is in some doubt; see the notes after the results.", "structure": {"cell": {"a": 6.287, "b": 3.773, "c": 7.191, "beta": 91.36}, "sites": [["Ti", "1a", 0, 0, 0], ["Ti", "1a", 0.4928, 0, 0.8713], ["Ti", "1b", 0.5562, 0.5, 0.4798], ["Co", "1a", 0.4028, 0, 0.2316], ["Co", "1b", 0.6527, 0.5, 0.1202], ["Pd", "1a", 0.8827, 0, 0.6108], ["Pd", "1b", 0.1869, 0.5, 0.746], ["As", "1a", 0.2815, 0, 0.5336], ["As", "1a", 0.7726, 0, 0.2846], ["As", "1b", 0.2736, 0.5, 0.0926], ["As", "1b", 0.7704, 0.5, 0.8169]], "relaxed_in": "r²SCAN", "starting_structure": "a calculated one from the Open Quantum Materials Database"}, "values": {"plasma_frequency_eV": 1.47, "rms_fermi_velocity_1e5_m_per_s": 1.49, "resistivity_times_mean_free_path_1e-16_ohm_m2": 38.4, "lowest_plasma_frequency_eV": 1.21, "highest_plasma_frequency_eV": 1.71, "resistivity_times_mean_free_path_along_best_axis_1e-16_ohm_m2": 32.0, "resistivity_times_mean_free_path_along_worst_axis_1e-16_ohm_m2": 53.3, "spin_polarisation_of_current_percent": -13}, "ground_state": {"method": "r²SCAN", "program": "dft", "energy_above_hull_meV_per_atom": 82, "magnetic_order": "ferromagnetic", "kind_of_order_is_decided_in_this_method": false}, "notes_on_the_results": {"notes": ["The plasma frequency is 1.71 eV along b, 1.43 at 9° from c and 1.21 at 9° from the normal to the bc plane, with a root mean square of 1.47.", "The resistivity times λ is 32.0 × 10⁻¹⁶ Ω m² along b, 35.5 at 5° from c and 53.3 at 5° from the normal to the bc plane, with a harmonic mean of 38.4.", "The mean plasma frequency is 0.97 eV for the majority spin and 1.10 eV for the minority spin, which add in squares. In these sums the two spins have 0.09 and 0.48 states per eV and atom, with root-mean-square velocities of 2.43 and 1.23 × 10⁵ m/s. With one relaxation time, the current's spin polarisation is 13%, in favour of the minority spin.", "The remaining notes are on the crystal's structure and ground state.", "The magnetic order is undecided, since the lowest states are too close to rank with confidence."]}, "run_times": {"this_property": ["r²SCAN single point with band energies, 3 runs (11 atoms, 512 k-points, spin-polarised): from 52 s (bands at 124 k-points) to 86 s (bands at 320 k-points) on 16 vCPUs (AMD EPYC), summing to 3.5 min.", "BoltzTraP2, band interpolation and Boltzmann transport, 2 runs (11 atoms, 12 bands): 5 s (124 irreducible k-points) and 5 s (342 irreducible k-points) on 4 vCPUs (AMD EPYC).", "Together these used 57 vCPU-minutes."]}}